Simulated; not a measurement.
{"formula": "Tb3CuSiSe7", "space_group": "P6_3", "property": "point defect", "of": {"defect": "Tb vacancy"}, "method": {"name": "HSE06 supercell at one k-point, with the atoms held where r²SCAN left them after a search in PBEsol, and corrected for its size", "program": "VASP 6.6.1, with our DFT code for the band gap and the permittivities, and pydefect 0.10.1 for the correction", "known_error": "This sort of defect wasn't checked systematically, but donors' levels deeper than 0.1 eV were 0.3 eV from measured ones on average, and anion vacancies' 0.5 eV; it binds localised holes less deeply than our study in r²SCAN, by up to 2 eV in the widest gaps."}, "notes": ["Charges from +1 to −3 were calculated, in a supercell of 48 atoms whose images lie 10.3 Å apart. There, at one mean-value k-point, away from Γ, VASP relaxed 49 defect structures with PBEsol, and then, with r²SCAN, the best at each charge that the defect held. A relaxation stops, often at its first step in the second functional, once it is predicted to gain under 4 meV more in the first or 8 meV in the second, and that gain is counted. One that runs out of steps may have up to 50 meV left. The size correction (after Kumagai and Oba) uses a static permittivity of 15.8 to 17.4 by axis.", "At a charge of −1 or above, the vacancy's holes can bond the anions around it in many ways. So further starting structures brought those anions together, or moved one towards the empty site. The most promising new structures, if any, were also relaxed in r²SCAN, and count where it finds them clearly lower. A still lower one isn't ruled out.", "Only the nearest neighbours are listed, so longer bonds may be left out.", "The remaining notes are on the crystal's structure and ground state.", "Tb is calculated as trivalent, with its 4f electrons held in the core, so their moment and levels are left out. Its PAW file is pslibrary's, regenerated with an added f projector that was set by agreement with VASP.", "r²SCAN puts Cu's and Ag's filled d levels too high, so such a compound's gap is typically 0.6 to 1.1 eV too narrow, and can close."], "caution": "Some of these results are doubtful; see the notes after them.", "values": {"host_band_gap_eV": 2.35, "stable_charges": null, "transition_levels": [{"charges": "+1/-2", "above_valence_band_eV": null, "below_conduction_band_eV": null}, {"charges": "-2/-3", "above_valence_band_eV": 0.87, "below_conduction_band_eV": 1.48}]}, "structure": {"cell": {"a": 10.329, "c": 6.017}, "sites": [["Tb", "6c", 0.1328, 0.3562, 0], ["Cu", "2a", 0, 0, 0.452], ["Si", "2b", "1/3", "2/3", 0.5903], ["Se", "2b", "1/3", "2/3", 0.2162], ["Se", "6c", 0.0985, 0.2595, 0.468], ["Se", "6c", 0.1017, 0.5794, 0.7425]], "relaxed_in": "r²SCAN", "starting_structure": "a calculated one from the Materials Project"}, "ground_state": {"method": "r²SCAN", "program": "our DFT code", "energy_above_hull_meV_per_atom": 0, "magnetic_order_without_4f_moments": "none"}, "notes_on_the_results": {"notes": ["VASP then ran HSE06 on six of the defect's structures and on the perfect cell, with the atoms held. Those are the states that were stable in r²SCAN or might become so, and the hybrid hasn't tested any other charge. The valence-band top is the perfect cell's highest level, moved by r²SCAN's step from its k-point to the true top, and the gap of 2.4 eV is HSE06's by our DFT code. The 4f electrons of Tb are held in the core, so any band edge, level or trapping that they would bring is left out.", "As the Fermi level rises through the gap, the defect's charge seems to go from +1 to −2, then −3. (+1/−2) isn't settled: at a charge of 0, its hole might trap itself in so polar a crystal, and no distortion that would trap it was calculated. The charge of +1 may not be stable at all, since the state at a charge of 0 may lie lower. (−2/−3) lies 0.87 eV above the valence-band top and 1.48 eV below the conduction-band bottom.", "Counting from the valence-band top, the study from r²SCAN's energies, in the same gap, has (+1/−1) unsettled at 0.41 eV; (−1/−2) unsettled at 0.47 eV; (−2/−3) at 1.05 eV. That study's energy at a charge of −2 isn't plain r²SCAN's, whose self-interaction tends to spread a carrier. The trapped hole's energy is taken from its orbital, as calculated in the same structure without that carrier.", "At a charge of −3, its 8 nearest Se (at first 2.87 to 3.32 Å away) move about 0.05 Å outwards, and its nearest Cu (at first 3.23 Å away) moves by under 0.05 Å on average. At a charge of −2, with one unpaired electron and 70% of the atoms' spin on one Cu and two Se, its 8 nearest Se (at first 2.87 to 3.32 Å away) move about 0.05 Å outwards, and its nearest Cu (at first 3.23 Å away) moves by under 0.05 Å on average. At a charge of +1, one Se atom nearby moves 2.2 Å towards the site, and then has 1 Cu at 2.30 Å and 2 Se at 2.46 to 2.57 Å.", "With self-interaction taken out, the study in r²SCAN traps a hole 1.05 eV from the valence-band top, at a charge of −2. Methods can differ by half an eV or more on such a carrier, even on one structure.", "These further numbers aren't settled. By HSE06's own states, at +1, 0, −1, −2 and −3, (0/−1) lies 0.13 eV inside the valence band, and (+1/−2) lies 0.52 eV above the valence-band top."]}, "run_times": {"this_property": ["Our DFT code, r²SCAN single point (24 atoms, 36 k-points): 37 s on 4 vCPUs (Intel Xeon).", "Our DFT code, HSE06 single point with band energies (24 atoms, 36 k-points, bands at 2 k-points): 7.5 min on 32 vCPUs (Intel Xeon).", "Our DFT code, r²SCAN single point with band energies (24 atoms, 45 k-points, bands at 4 k-points): 41 s on 4 vCPUs (Intel Xeon).", "Our DFT code, r²SCAN DFPT Γ-point phonons, permittivity and Born charges with their ground state (24 atoms, 45 k-points, 288-point k-mesh for the field's response in a reduced basis): 69 min on 16 vCPUs (AMD EPYC).", "pydefect, finite-size charge corrections, 66 runs: 2 to 4 s each on 4 vCPUs (AMD EPYC), summing to 3.1 min.", "Its runs, timed or not, include those on the perfect crystal, and the semilocal search for the defect's structures."]}}